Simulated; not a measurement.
{"step": "SiClF2* → SiF2* + Cl*", "face": "NbSi₂(10-12)", "about": "Part of a network of reactions for the thermal atomic layer deposition of NbSi2 on itself. The slab was cut from the crystal at rev-vdW-DF2's lattice (a = 4.810, c = 6.607 Å), and is 7.6 Å thick, with its lowest 52% of atoms held and Si outermost. In rev-vdW-DF2 it had the lowest surface energy, by only 1 to 3%, of 24 endings of 6 low-index faces that aren't polar, each in its smallest cell, at chemical potentials midway between those of the film's equilibria with its two neighbouring solids. In rev-vdW-DF2's tests of this slab with Cl, CO and an adatom, a finer k-mesh than the energies' moved an energy of adsorption by up to 0.006 eV (0.5%), a wider cell (where the site was the same) by 0.01 eV (1.0%), and more held layers by 0.03 eV (2.5%), where the percentages are of those energies' mean size.", "method": "Plane-wave PAW DFT in our DFT code. rev-vdW-DF2 made the structures and vibrations, from starts that learned potentials proposed, and r²SCAN+rVV10, optB88-vdW and RPBE are single points on those structures. optB88-vdW is close kin to rev-vdW-DF2, so their agreement shows little, and RPBE has no dispersion, so it binds large fragments too weakly. A star marks what is adsorbed. Each fragment is alone in its cell on a clean face, where a film that grows is crowded and rough. Energies are electronic, with no zero-point energy unless they say so. The slab is Nb27Si60, with its lowest 45 atoms held, in a cell of 1.53 nm² by 22.5 Å, with a dipole correction. Its k-mesh is 2×2 shifted for structures and 3×3 shifted for energies, which are extrapolated from a Gaussian smearing of 0.2 eV. Each energy had a search for lower electronic states. rev-vdW-DF2's also tested for a magnet, and the other methods have spin only where it found one. Wavenumbers are with the slab held still, so by the reduced mass the stretch of a bond to one of its atoms is too low, by up to about half where that atom is much the lighter. Reactants and products are each at their lowest found, and apart, from runs that aren't among those timed here. Atoms count as bonded within 1.22 times the sum of their covalent radii plus 0.1 Å, and hollows of different stacking aren't told apart.", "search": "The learned potential PET-MAD began 18 scans and 40 guesses with the bonds half made, and refined the lowest, which it also tried at 24 other places. Another learned potential climbed from 32 copies of the lowest tops. DFT tried 3 of the lowest paths, and a lower one may exist. Moves between sites and conformers are taken to be faster than the step. One calculator jumped between all these structures, which is the likely cause of any warning on its trajectory's energy.", "known_errors": ["Against 15 barriers of small molecules on Ru, Rh, Ir and NiAl, derived from measurements (three are those of functionals that match molecular beams, one of them RPBE), the mean absolute error was 0.41 eV (46% of the mean size) in rev-vdW-DF2, 0.50 (55%) in r²SCAN+rVV10, 0.35 (39%) in optB88-vdW and 0.16 (18%) in RPBE. On average rev-vdW-DF2 put the 7 from the gas 0.56 eV (77%) too low, the 5 splittings on the surface 0.29 eV (31%) too low and the 3 recombinations 0.28 eV (22%) too high. In rev-vdW-DF2, 29 differences between them of over 0.2 eV (0.87 on average) were 58% off, and 86% had the right sign. So rev-vdW-DF2 missed our pass mark (0.2 eV and 25%, with differences under 50% off and 85% right in sign). RPBE met it. Trends between faces are barely tested. No measured case had a halogen, a precursor or a large ligand, or was on Mo or a silicide.", "A random 162 steps were searched again on PET-MAD alone, about three times as hard and from another seed. In rev-vdW-DF2 its top was over 0.1 eV lower (about 14% of a typical barrier) in 24, and that much higher in 11. Only 10 of the lower ones were converged saddles that lead to the products, and those were at most 0.5 eV lower.", "As a test of the program alone, VASP made r²SCAN+rVV10 single points on the same structures for 1099 steps of smaller fragments without spin. Its barriers differed from our DFT code's by a mean 0.004 eV (0.6% of their mean size), and by at most 0.03."], "outcome": "The top is a saddle that was converged on DFT's forces, with a negative curvature along its mode. DFT relaxations from its two sides gave the structures before and after it. Those could stop at 0.05 eV/Å, so either may be a shelf and no true minimum.", "top_above_the_reactants_eV": {"rev-vdW-DF2": 0.15, "r²SCAN+rVV10": 0.17, "optB88-vdW": 0.18, "RPBE": 0.2, "range": "0.05 eV, 29% of their mean size (0.03 eV without RPBE)"}, "reaction_energy_eV": {"rev-vdW-DF2": -0.27, "r²SCAN+rVV10": -0.33, "optB88-vdW": -0.24, "RPBE": -0.31, "range": "0.09 eV, 31% of their mean size (0.09 eV without RPBE)", "signs": "agree"}, "rates": {"about": "By transition-state theory, at kT/h over the highest in free energy of the top and the two sides, with no tunnelling, diffusion or count of equivalent paths. Where two fragments meet, a constant is per site, and is to be multiplied by both coverages. The adsorbate's atoms vibrate harmonically on a rigid slab, with imaginary modes and those under 50 cm⁻¹ raised to that, which understates the entropy of what is loosely bound.", "°C": [200, 300, 400], "forward": {"rev-vdW-DF2_zero_point_change_to_the_top_eV": -0.01, "rev-vdW-DF2_prefactor_over_the_top_at_300_°C_per_s": "2.2e+12", "log10_rate_constant_per_s": {"rev-vdW-DF2": [10.9, 11.2, 11.4], "r²SCAN+rVV10": [10.7, 11.0, 11.2], "optB88-vdW": [10.5, 10.9, 11.1], "RPBE": [10.3, 10.7, 10.9], "range": [0.6, 0.5, 0.5], "range_without_RPBE": [0.4, 0.3, 0.3]}}, "backward": {"rev-vdW-DF2_zero_point_change_to_the_top_eV": -0.01, "rev-vdW-DF2_prefactor_over_the_top_at_300_°C_per_s": "1.4e+12", "log10_rate_constant_per_s": {"rev-vdW-DF2": [7.8, 8.5, 9.1], "r²SCAN+rVV10": [6.9, 7.9, 8.5], "optB88-vdW": [7.7, 8.5, 9.0], "RPBE": [6.7, 7.7, 8.4], "range": [1.1, 0.8, 0.7], "range_without_RPBE": [0.9, 0.6, 0.6]}}}, "in_rev-vdW-DF2": {"apart": {"SiClF2*": "Si to 1 Nb; Cl to 1 Nb", "Cl*": "Cl to 1 Nb and 1 Si", "SiF2*": "Si to 1 Nb and 1 Si"}, "along_the_path": {"before": {"eV_against_the_top_on_the_structures_mesh": -0.03, "parting_Si2–Cl4_Å": 2.27, "bonded": "Si to 1 Nb; Cl to 1 Nb"}, "top": {"eV_against_the_top_on_the_structures_mesh": 0.0, "parting_Si2–Cl4_Å": 2.45, "bonded": "Si to 1 Nb; Cl to 1 Nb and 1 Si"}, "after": {"eV_against_the_top_on_the_structures_mesh": -0.29, "parting_Si2–Cl4_Å": 3.93, "bonded": "Si to 1 Nb and 1 Si; Cl to 1 Nb and 1 Si"}}, "at_the_top": {"bonds_to_the_slab_Å": {"Si2–Nb(s)": [2.58], "Cl4–Si(s)": [2.57], "Cl4–Nb(s)": [2.67]}, "own_bonds_Å": {"F1–Si2": 1.62, "Si2–F3": 1.62, "Si2–Cl4": 2.45}, "bader_charge_e": -0.64, "bader_charges_e": {"F1": -0.86, "Si2": 1.71, "F3": -0.86, "Cl4": -0.63}, "work_function_eV": {"clean": 4.98, "with_it": 5.19}, "d_band_centre_of_the_bonded_atoms_when_clean_eV": 0.62, "largest_move_of_a_slab_atom_Å": 0.22, "wavenumbers_cm-1": "57i 63 69 123 142 169 176 186 273 363 795 815", "structure_Å": "F1 0.00 0.00 2.36; Si2 1.31 -0.10 1.42; F3 2.45 0.26 2.52; Cl4 1.70 -2.50 1.70; Nb(s) 1.48 0.34 -1.12; Nb(s) 2.88 -2.56 -0.70; Si(s) 0.52 -3.82 -0.16"}}, "run_times": ["a search for a fragment's poses with the learned potential PET-MAD (91 atoms): 627 s on 16 vCPUs (AMD EPYC).", "a search for a step's saddles with the learned potential PET-MAD (91 atoms): 722 s on 16 vCPUs (AMD EPYC).", "rev-vdW-DF2 search for a saddle and its ends in our DFT code, with the learned potential PET-MAD choosing the steps (91 atoms): 884 s on 16 vCPUs (AMD EPYC).", "rev-vdW-DF2 relaxation of a slab in our DFT code (87 atoms): 33 s on 16 vCPUs (AMD EPYC).", "rev-vdW-DF2 single point on a slab in our DFT code, with a search for lower electronic states, 3 runs (87 to 91 atoms): 16 to 277 s each on 16 vCPUs (AMD EPYC).", "r²SCAN+rVV10 single point on a slab in our DFT code, with a search for lower electronic states, 2 runs (87 to 91 atoms): 126 to 167 s each on 16 vCPUs (AMD EPYC).", "optB88-vdW single point on a slab in our DFT code, with a search for lower electronic states, 2 runs (87 to 91 atoms): 36 to 47 s each on 16 vCPUs (AMD EPYC).", "RPBE single point on a slab in our DFT code, with a search for lower electronic states, 2 runs (87 to 91 atoms): 31 to 71 s each on 16 vCPUs (AMD EPYC).", "searches for saddles and their ends with a learned potential, and not DFT (91 atoms): 19 s on one shared H100.", "rev-vdW-DF2 force constants of an adsorbate by finite differences in our DFT code (91 atoms): 419 s on 16 vCPUs (AMD EPYC)."]}